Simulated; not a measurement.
{"material": "amorphous Si₀.₇Al₀.₃N₁.₂₃ on GaN", "family": "amorphous insulators on GaN and silicon carbide", "design": {"channel": "GaN", "host": "Si", "guest": "Al", "share": 0.3, "nitrogen": 1}, "what": "one periodic stack of amorphous Si₀.₇Al₀.₃N₁.₂₃ and GaN(0001), with two interfaces", "formula": "Al19Ga120H18N205Si45", "method": "Quenched from the melt with the learned potential PET-MAD, and partly relaxed in r²SCAN with the channel's inner planes held. The barriers use this stack's line-up, HSE06 edges for the channel, and dielectric-dependent PBE0 edges for the vibrating glass. The channel is two mirrored halves, whose backs are capped with hydrogen and face each other across a gap.", "check_against_measurements": {"summary": "Barriers for holes were compared with 18 photoemission values from three groups, mostly of simple oxides on GaN. A change of insulator within one group's values was 0.63 eV off, against 1.03 eV for predicting no change, but among the metal oxides alone it was hardly better than predicting no change. Barriers for electrons failed the same check (1.6 eV off, no better than no change), and oxynitrides, the interface's own dipole and the other properties are unchecked.", "properties": {"barrier for holes": {"bar": "missed, with an error in a change of 0.63 eV, where 0.5 was allowed and predicting no change gives 1.03", "least_change_taken_as_resolved": "0.65 eV"}}, "failed": {"barrier for electrons": "an error in a change of 1.63 eV, against a bar of 0.50 and 1.60 for predicting no change"}}, "known_limit": "Against 12 measured cases on GaN and SiC, ten of this method's conduction edges were within about 0.8 eV, as often high as low. MgO's was about 3 eV too low, and that of an oxide of Al and Ti 1.5 eV too high. So a change in the barrier for electrons between insulators was no better than predicting none.", "caveats": ["By our own rule, a cell is partly crystallised if its cations' strongest Bragg peak is over half a perfect crystal's. Glassy ones have 0.15 to 0.4 of it, and some lie between.", "The hybrid's gaps of these glasses can miss those of real films by about 2 eV either way. Silica's is 9.9 eV against a measured 8.9 (Afanas'ev and Stesmans, 2000), and MgO's barriers on GaN are 2.3 eV for holes and 0.1 for electrons, against a measured 1.2 and 2.8 (Supardan and colleagues, 2019)."], "against_photoemission": "This very pair wasn't compared. In the check's Si₃N₄ on GaN, the barrier for holes is 0.53 eV above one group's measured value. This design may miss by another amount.", "quench_ps": 13.8, "partly_crystallised": false, "strongest_bragg_peak_of_the_cations": 0.41, "barriers_ev": {"electrons": 1.76, "holes": -0.244}, "r2scan_gap_at_one_k_point_ev": 0.537, "largest_force_left_ev_angstrom": 0.048, "structure_from_learned_potential": {"lattice_angstrom": [[9.567, 5.524, 0.0], [-9.567, 5.524, 0.0], [0.0, 0.0, 47.919]], "sites_fractional": [["Ga", 0.0054, 0.4974, 0.5869], ["Ga", 0.1666, 0.832, 0.5851], ["Ga", 0.9993, 0.9927, 0.584], ["Ga", 0.1782, 0.3367, 0.5855], ["Ga", 0.3355, 0.6679, 0.586], ["Ga", 0.3384, 0.1668, 0.5882], ["Ga", 0.5023, 0.495, 0.5765], ["Ga", 0.6629, 0.8231, 0.5845], ["Ga", 0.5106, 0.9991, 0.5879], ["Ga", 0.6665, 0.3247, 0.5871], ["Ga", 0.8328, 0.6609, 0.5835], ["Ga", 0.8465, 0.1672, 0.5885], ["N", 0.1664, 0.6641, 0.5724], ["N", 0.3392, 0.9985, 0.5746], ["N", 0.1682, 0.1619, 0.5724], ["N", 0.335, 0.5045, 0.5699], ["N", 0.5022, 0.8319, 0.572], ["N", 0.5029, 0.3206, 0.5702], ["N", 0.6747, 0.6676, 0.5696], ["N", 0.831, 0.994, 0.5726], ["N", 0.6763, 0.1643, 0.5734], ["N", 0.8347, 0.494, 0.5738], ["N", 0.9994, 0.826, 0.5707], ["N", 0.0071, 0.3345, 0.5731], ["Ga", 0.1665, 0.666, 0.5316], ["Ga", 0.335, 0.0007, 0.5326], ["Ga", 0.1676, 0.1664, 0.5317], ["Ga", 0.3312, 0.5008, 0.53], ["Ga", 0.4999, 0.8334, 0.5314], ["Ga", 0.5001, 0.3286, 0.5303], ["Ga", 0.6692, 0.6689, 0.5294], ["Ga", 0.8328, 0.0, 0.5317], ["Ga", 0.6681, 0.166, 0.5324], ["Ga", 0.8332, 0.4982, 0.5317], ["Ga", 0.0002, 0.8327, 0.5305], ["Ga", 0.0004, 0.3331, 0.532], ["N", 0.0, 0.5, 0.518], ["N", 0.1667, 0.8333, 0.518], ["N", 0.0, 0.0, 0.518], ["N", 0.1667, 0.3333, 0.518], ["N", 0.3333, 0.6667, 0.518], ["N", 0.3333, 0.1667, 0.518], ["N", 0.5, 0.5, 0.518], ["N", 0.6667, 0.8333, 0.518], ["N", 0.5, 0.0, 0.518], ["N", 0.6667, 0.3333, 0.518], ["N", 0.8333, 0.6667, 0.518], ["N", 0.8333, 0.1667, 0.518], ["Ga", 0.0, 0.5, 0.4771], ["Ga", 0.1667, 0.8333, 0.4771], ["Ga", 0.0, 0.0, 0.4771], ["Ga", 0.1667, 0.3333, 0.4771], ["Ga", 0.3333, 0.6667, 0.4771], ["Ga", 0.3333, 0.1667, 0.4771], ["Ga", 0.5, 0.5, 0.4771], ["Ga", 0.6667, 0.8333, 0.4771], ["Ga", 0.5, 0.0, 0.4771], ["Ga", 0.6667, 0.3333, 0.4771], ["Ga", 0.8333, 0.6667, 0.4771], ["Ga", 0.8333, 0.1667, 0.4771], ["N", 0.1667, 0.6667, 0.4638], ["N", 0.3333, 1.0, 0.4638], ["N", 0.1667, 0.1667, 0.4638], ["N", 0.3333, 0.5, 0.4638], ["N", 0.5, 0.8333, 0.4638], ["N", 0.5, 0.3333, 0.4638], ["N", 0.6667, 0.6667, 0.4638], ["N", 0.8333, 1.0, 0.4638], ["N", 0.6667, 0.1667, 0.4638], ["N", 0.8333, 0.5, 0.4638], ["N", 0.0, 0.8333, 0.4638], ["N", 1.0, 0.3333, 0.4638], ["Ga", 0.1667, 0.6667, 0.4229], ["Ga", 0.3333, 1.0, 0.4229], ["Ga", 0.1667, 0.1667, 0.4229], ["Ga", 0.3333, 0.5, 0.4229], ["Ga", 0.5, 0.8333, 0.4229], ["Ga", 0.5, 0.3333, 0.4229], ["Ga", 0.6667, 0.6667, 0.4229], ["Ga", 0.8333, 1.0, 0.4229], ["Ga", 0.6667, 0.1667, 0.4229], ["Ga", 0.8333, 0.5, 0.4229], ["Ga", 0.0, 0.8333, 0.4229], ["Ga", 1.0, 0.3333, 0.4229], ["N", 0.0, 0.5, 0.4096], ["N", 0.1667, 0.8333, 0.4096], ["N", 0.0, 0.0, 0.4096], ["N", 0.1667, 0.3333, 0.4096], ["N", 0.3333, 0.6667, 0.4096], ["N", 0.3333, 0.1667, 0.4096], ["N", 0.5, 0.5, 0.4096], ["N", 0.6667, 0.8333, 0.4096], ["N", 0.5, 0.0, 0.4096], ["N", 0.6667, 0.3333, 0.4096], ["N", 0.8333, 0.6667, 0.4096], ["N", 0.8333, 0.1667, 0.4096], ["Ga", 0.0, 0.5, 0.3687], ["Ga", 0.1667, 0.8333, 0.3687], ["Ga", 0.0, 0.0, 0.3687], ["Ga", 0.1667, 0.3333, 0.3687], ["Ga", 0.3333, 0.6667, 0.3687], ["Ga", 0.3333, 0.1667, 0.3687], ["Ga", 0.5, 0.5, 0.3687], ["Ga", 0.6667, 0.8333, 0.3687], ["Ga", 0.5, 0.0, 0.3687], ["Ga", 0.6667, 0.3333, 0.3687], ["Ga", 0.8333, 0.6667, 0.3687], ["Ga", 0.8333, 0.1667, 0.3687], ["N", 0.1667, 0.6667, 0.3554], ["N", 0.3333, 1.0, 0.3554], ["N", 0.1667, 0.1667, 0.3554], ["N", 0.3333, 0.5, 0.3554], ["N", 0.5, 0.8333, 0.3554], ["N", 0.5, 0.3333, 0.3554], ["N", 0.6667, 0.6667, 0.3554], ["N", 0.8333, 1.0, 0.3554], ["N", 0.6667, 0.1667, 0.3554], ["N", 0.8333, 0.5, 0.3554], ["N", 0.0, 0.8333, 0.3554], ["N", 1.0, 0.3333, 0.3554], ["H", 0.3333, 1.0, 0.3341], ["H", 0.1667, 0.1667, 0.3341], ["H", 0.3333, 0.5, 0.3341], ["H", 0.5, 0.8333, 0.3341], ["H", 0.6667, 0.6667, 0.3341], ["H", 0.6667, 0.1667, 0.3341], ["H", 0.8333, 0.5, 0.3341], ["H", 0.0, 0.8333, 0.3341], ["H", 1.0, 0.3333, 0.3341], ["Ga", 0.998, 0.5048, 0.9994], ["Ga", 0.169, 0.8357, 0.0021], ["Ga", 0.0027, 0.0063, 0.0014], ["Ga", 0.1713, 0.3365, 0.9979], ["Ga", 0.3362, 0.6716, 0.9994], ["Ga", 0.3367, 0.1691, 0.9998], ["Ga", 0.4955, 0.5034, 0.998], ["Ga", 0.6702, 0.8397, 0.0003], ["Ga", 0.5028, 0.0033, 0.0011], ["Ga", 0.666, 0.3365, 0.9974], ["Ga", 0.8359, 0.6742, 0.999], ["Ga", 0.8398, 0.1754, 0.9992], ["N", 0.167, 0.667, 0.0136], ["N", 0.3364, 0.002, 0.0146], ["N", 0.1707, 0.1711, 0.0136], ["N", 0.3321, 0.5033, 0.0129], ["N", 0.5045, 0.8381, 0.0142], ["N", 0.5017, 0.3394, 0.0123], ["N", 0.6658, 0.6691, 0.0123], ["N", 0.8359, 0.0074, 0.0135], ["N", 0.6715, 0.1728, 0.0125], ["N", 0.829, 0.5033, 0.013], ["N", 0.0027, 0.8391, 0.0143], ["N", 0.005, 0.3398, 0.0123], ["Ga", 0.1668, 0.6661, 0.0542], ["Ga", 0.3338, 0.0004, 0.0547], ["Ga", 0.1677, 0.1677, 0.0541], ["Ga", 0.3331, 0.5001, 0.0537], ["Ga", 0.5005, 0.8338, 0.0545], ["Ga", 0.5008, 0.3345, 0.0534], ["Ga", 0.6664, 0.6663, 0.0535], ["Ga", 0.8334, 0.0011, 0.0543], ["Ga", 0.6678, 0.1681, 0.0537], ["Ga", 0.8322, 0.5001, 0.0536], ["Ga", 0.0001, 0.8337, 0.0546], ["Ga", 0.0013, 0.3345, 0.0535], ["N", 0.0, 0.5, 0.0676], ["N", 0.1667, 0.8333, 0.0676], ["N", 0.0, 0.0, 0.0676], ["N", 0.1667, 0.3333, 0.0676], ["N", 0.3333, 0.6667, 0.0676], ["N", 0.3333, 0.1667, 0.0676], ["N", 0.5, 0.5, 0.0676], ["N", 0.6667, 0.8333, 0.0676], ["N", 0.5, 0.0, 0.0676], ["N", 0.6667, 0.3333, 0.0676], ["N", 0.8333, 0.6667, 0.0676], ["N", 0.8333, 0.1667, 0.0676], ["Ga", 0.0, 0.5, 0.1084], ["Ga", 0.1667, 0.8333, 0.1084], ["Ga", 0.0, 0.0, 0.1084], ["Ga", 0.1667, 0.3333, 0.1084], ["Ga", 0.3333, 0.6667, 0.1084], ["Ga", 0.3333, 0.1667, 0.1084], ["Ga", 0.5, 0.5, 0.1084], ["Ga", 0.6667, 0.8333, 0.1084], ["Ga", 0.5, 0.0, 0.1084], ["Ga", 0.6667, 0.3333, 0.1084], ["Ga", 0.8333, 0.6667, 0.1084], ["Ga", 0.8333, 0.1667, 0.1084], ["N", 0.1667, 0.6667, 0.1218], ["N", 0.3333, 1.0, 0.1218], ["N", 0.1667, 0.1667, 0.1218], ["N", 0.3333, 0.5, 0.1218], ["N", 0.5, 0.8333, 0.1218], ["N", 0.5, 0.3333, 0.1218], ["N", 0.6667, 0.6667, 0.1218], ["N", 0.8333, 1.0, 0.1218], ["N", 0.6667, 0.1667, 0.1218], ["N", 0.8333, 0.5, 0.1218], ["N", 0.0, 0.8333, 0.1218], ["N", 1.0, 0.3333, 0.1218], ["Ga", 0.1667, 0.6667, 0.1626], ["Ga", 0.3333, 1.0, 0.1626], ["Ga", 0.1667, 0.1667, 0.1626], ["Ga", 0.3333, 0.5, 0.1626], ["Ga", 0.5, 0.8333, 0.1626], ["Ga", 0.5, 0.3333, 0.1626], ["Ga", 0.6667, 0.6667, 0.1626], ["Ga", 0.8333, 1.0, 0.1626], ["Ga", 0.6667, 0.1667, 0.1626], ["Ga", 0.8333, 0.5, 0.1626], ["Ga", 0.0, 0.8333, 0.1626], ["Ga", 1.0, 0.3333, 0.1626], ["N", 0.0, 0.5, 0.176], ["N", 0.1667, 0.8333, 0.176], ["N", 0.0, 0.0, 0.176], ["N", 0.1667, 0.3333, 0.176], ["N", 0.3333, 0.6667, 0.176], ["N", 0.3333, 0.1667, 0.176], ["N", 0.5, 0.5, 0.176], ["N", 0.6667, 0.8333, 0.176], ["N", 0.5, 0.0, 0.176], ["N", 0.6667, 0.3333, 0.176], ["N", 0.8333, 0.6667, 0.176], ["N", 0.8333, 0.1667, 0.176], ["Ga", 0.0, 0.5, 0.2168], ["Ga", 0.1667, 0.8333, 0.2168], ["Ga", 0.0, 0.0, 0.2168], ["Ga", 0.1667, 0.3333, 0.2168], ["Ga", 0.3333, 0.6667, 0.2168], ["Ga", 0.3333, 0.1667, 0.2168], ["Ga", 0.5, 0.5, 0.2168], ["Ga", 0.6667, 0.8333, 0.2168], ["Ga", 0.5, 0.0, 0.2168], ["Ga", 0.6667, 0.3333, 0.2168], ["Ga", 0.8333, 0.6667, 0.2168], ["Ga", 0.8333, 0.1667, 0.2168], ["N", 0.1667, 0.6667, 0.2302], ["N", 0.3333, 1.0, 0.2302], ["N", 0.1667, 0.1667, 0.2302], ["N", 0.3333, 0.5, 0.2302], ["N", 0.5, 0.8333, 0.2302], ["N", 0.5, 0.3333, 0.2302], ["N", 0.6667, 0.6667, 0.2302], ["N", 0.8333, 1.0, 0.2302], ["N", 0.6667, 0.1667, 0.2302], ["N", 0.8333, 0.5, 0.2302], ["N", 0.0, 0.8333, 0.2302], ["N", 1.0, 0.3333, 0.2302], ["H", 0.3333, 1.0, 0.2514], ["H", 0.1667, 0.1667, 0.2514], ["H", 0.3333, 0.5, 0.2514], ["H", 0.5, 0.8333, 0.2514], ["H", 0.6667, 0.6667, 0.2514], ["H", 0.6667, 0.1667, 0.2514], ["H", 0.8333, 0.5, 0.2514], ["H", 0.0, 0.8333, 0.2514], ["H", 1.0, 0.3333, 0.2514], ["Si", 0.4489, 0.505, 0.83], ["Si", 0.3103, 0.4086, 0.9362], ["Si", 0.0284, 0.4869, 0.667], ["Si", 0.1755, 0.0192, 0.7836], ["N", 0.1102, 0.3899, 0.7272], ["N", 0.4848, 0.9708, 0.7309], ["N", 0.1486, 0.9904, 0.911], ["N", 0.6362, 0.0005, 0.9073], ["Si", 0.0607, 0.259, 0.6432], ["N", 0.814, 0.9308, 0.6746], ["N", 0.557, 0.7739, 0.7725], ["Si", 0.9994, 0.6779, 0.9478], ["Si", 0.2895, 0.4979, 0.7354], ["N", 0.0282, 0.1681, 0.9087], ["N", 0.8742, 0.7206, 0.9598], ["N", 0.3197, 0.3374, 0.8191], ["N", 0.023, 0.4647, 0.8182], ["N", 0.081, 0.6998, 0.7784], ["N", 0.4002, 0.3546, 0.9135], ["Si", 0.8301, 0.4806, 0.6404], ["Al", 0.0663, 0.3543, 0.8967], ["Si", 0.9461, 0.3384, 0.7384], ["Si", 0.9732, 0.2775, 0.8351], ["Si", 0.1476, 0.9784, 0.8506], ["N", 0.0966, 0.15, 0.664], ["N", 0.9609, 0.5117, 0.9604], ["N", 0.7242, 0.6319, 0.7623], ["Si", 0.5193, 0.8298, 0.7417], ["Si", 0.5207, 0.5024, 0.6964], ["Al", 0.1352, 0.2855, 0.6983], ["N", 0.049, 0.101, 0.7148], ["Si", 0.9758, 0.805, 0.6382], ["Al", 0.3247, 0.174, 0.8975], ["N", 0.3346, 0.7231, 0.6249], ["Si", 0.6266, 0.486, 0.7843], ["N", 0.0676, 0.3623, 0.6707], ["Si", 0.8451, 0.852, 0.9469], ["Si", 0.9855, 0.005, 0.6849], ["Si", 0.6377, 0.1568, 0.6462], ["Si", 0.338, 0.8376, 0.9498], ["Si", 0.1772, 0.698, 0.6372], ["Si", 0.7021, 0.751, 0.7866], ["N", 0.1501, 0.9447, 0.8153], ["Si", 0.8762, 0.9598, 0.8367], ["N", 0.9095, 0.3829, 0.908], ["N", 0.8211, 0.8599, 0.8075], ["N", 0.8096, 0.636, 0.6318], ["N", 0.1289, 0.8146, 0.6253], ["Si", 0.3244, 0.8337, 0.8539], ["Si", 0.6601, 0.829, 0.6929], ["N", 0.5612, 0.0027, 0.628], ["Si", 0.4828, 0.9953, 0.8984], ["Si", 0.2134, 0.8382, 0.7995], ["N", 0.3271, 0.8407, 0.9135], ["Si", 0.3351, 0.9784, 0.7393], ["N", 0.4756, 0.5109, 0.9571], ["N", 0.639, 0.7887, 0.627], ["N", 0.1715, 0.827, 0.9607], ["N", 0.1944, 0.1737, 0.7705], ["Al", 0.4455, 0.304, 0.7331], ["N", 0.2141, 0.3557, 0.6244], ["N", 0.2023, 0.8222, 0.7228], ["Al", 0.6764, 0.0603, 0.8575], ["Si", 0.0157, 0.1721, 0.9447], ["N", 0.9238, 0.68, 0.7218], ["N", 0.5588, 0.5195, 0.8561], ["N", 0.6515, 0.6716, 0.7046], ["N", 0.9164, 0.4183, 0.7633], ["N", 0.0626, 0.9236, 0.7558], ["N", 0.1678, 0.3079, 0.958], ["N", 0.3705, 0.5985, 0.8223], ["N", 0.2425, 0.1549, 0.8617], ["N", 0.5007, 0.804, 0.6758], ["Al", 0.5469, 0.5281, 0.8947], ["N", 0.0187, 0.6899, 0.9124], ["Al", 0.8314, 0.404, 0.8322], ["N", 0.3194, 0.1164, 0.7261], ["N", 0.8981, 0.1586, 0.6265], ["N", 0.6897, 0.8521, 0.959], ["N", 0.3689, 0.7109, 0.9606], ["N", 0.495, 0.4917, 0.6615], ["Al", 0.577, 0.4234, 0.938], ["N", 0.319, 0.4794, 0.7696], ["N", 0.1222, 0.3658, 0.8571], ["N", 0.2826, 0.6761, 0.8697], ["Al", 0.5175, 0.6936, 0.9464], ["N", 0.356, 0.4077, 0.7136], ["N", 0.2007, 0.8747, 0.8667], ["N", 0.7927, 0.2367, 0.7215], ["N", 0.4994, 0.0024, 0.9595], ["N", 0.3717, 0.6767, 0.7284], ["N", 0.7107, 0.4553, 0.8115], ["Si", 0.1509, 0.0821, 0.738], ["N", 0.5639, 0.5831, 0.8015], ["Al", 0.3278, 0.7564, 0.6996], ["N", 0.8403, 0.8806, 0.9122], ["N", 0.3055, 0.9703, 0.7751], ["Si", 0.1803, 0.246, 0.8431], ["Al", 0.1671, 0.0593, 0.6434], ["Si", 0.7021, 0.5213, 0.8436], ["Al", 0.1678, 0.0027, 0.9496], ["Si", 0.3241, 0.3299, 0.7831], ["N", 0.3395, 0.1415, 0.9609], ["Si", 0.6503, 0.073, 0.7129], ["N", 0.2419, 0.4874, 0.9136], ["N", 0.461, 0.1288, 0.9108], ["Si", 0.9966, 0.9985, 0.8968], ["N", 0.866, 0.4662, 0.6747], ["N", 0.6423, 0.3069, 0.9559], ["N", 0.8567, 0.1891, 0.956], ["Si", 0.4854, 0.1484, 0.9468], ["Si", 0.0537, 0.7689, 0.747], ["N", 0.9982, 0.0126, 0.9598], ["N", 0.481, 0.3493, 0.7699], ["N", 0.6235, 0.4291, 0.7133], ["Si", 0.3762, 0.3677, 0.6337], ["N", 0.7007, 0.317, 0.6281], ["Si", 0.8684, 0.3563, 0.942], ["Si", 0.747, 0.617, 0.7271], ["Si", 0.0151, 0.5296, 0.7864], ["N", 0.9841, 0.9411, 0.8618], ["N", 0.6715, 0.927, 0.7211], ["N", 0.4828, 0.9783, 0.8624], ["N", 0.3366, 0.1919, 0.6284], ["N", 0.0092, 0.1461, 0.8277], ["Al", 0.6851, 0.8684, 0.8931], ["Al", 0.8273, 0.9704, 0.6372], ["Si", 0.5008, 0.8269, 0.6405], ["N", 0.8036, 0.2307, 0.8412], ["N", 0.1585, 0.6689, 0.6739], ["Al", 0.8578, 0.5278, 0.8976], ["N", 0.6949, 0.5225, 0.9104], ["Al", 0.0662, 0.7582, 0.6946], ["N", 0.0428, 0.8838, 0.6716], ["Al", 0.2078, 0.5728, 0.8377], ["Si", 0.6152, 0.6102, 0.636], ["Si", 0.4329, 0.6232, 0.7893], ["N", 0.9752, 0.9441, 0.623], ["Al", 0.6788, 0.0173, 0.9445], ["N", 0.2705, 0.766, 0.8215], ["Al", 0.728, 0.3382, 0.6988], ["Si", 0.3393, 0.6481, 0.8996], ["N", 0.8309, 0.5186, 0.8598], ["N", 0.5168, 0.6899, 0.9053], ["Si", 0.1619, 0.8368, 0.901], ["N", 0.7414, 0.941, 0.8575], ["N", 0.5126, 0.4864, 0.6135], ["N", 0.0126, 0.5294, 0.6295], ["N", 0.6283, 0.1553, 0.6811]]}, "structure_after_r2scan": {"lattice_angstrom": [[9.567, 5.524, 0.0], [-9.567, 5.524, 0.0], [0.0, 0.0, 47.919]], "sites_fractional": [["Ga", 0.0032, 0.4975, 0.5871], ["Ga", 0.1643, 0.8321, 0.5854], ["Ga", 0.9968, 0.9926, 0.5842], ["Ga", 0.1759, 0.3366, 0.5859], ["Ga", 0.3331, 0.6681, 0.5863], ["Ga", 0.3363, 0.1676, 0.5885], ["Ga", 0.5003, 0.4951, 0.5769], ["Ga", 0.6607, 0.823, 0.5849], ["Ga", 0.5085, 0.9993, 0.5881], ["Ga", 0.6644, 0.3243, 0.5873], ["Ga", 0.8308, 0.6608, 0.5838], ["Ga", 0.8448, 0.167, 0.5887], ["N", 0.1645, 0.6644, 0.5725], ["N", 0.3374, 0.9988, 0.5748], ["N", 0.1663, 0.1621, 0.5725], ["N", 0.3329, 0.5045, 0.5701], ["N", 0.5003, 0.832, 0.5722], ["N", 0.5014, 0.3213, 0.5704], ["N", 0.6726, 0.6677, 0.5698], ["N", 0.8289, 0.9938, 0.5727], ["N", 0.6744, 0.1643, 0.5736], ["N", 0.8329, 0.4941, 0.5739], ["N", 0.9976, 0.8262, 0.5709], ["N", 0.0053, 0.3346, 0.5732], ["Ga", 0.1662, 0.6661, 0.5316], ["Ga", 0.3348, 0.0008, 0.5327], ["Ga", 0.1674, 0.1665, 0.5318], ["Ga", 0.3309, 0.5008, 0.5303], ["Ga", 0.4997, 0.8335, 0.5315], ["Ga", 0.5, 0.3287, 0.5305], ["Ga", 0.6691, 0.669, 0.5297], ["Ga", 0.8325, 0.9998, 0.5318], ["Ga", 0.6679, 0.166, 0.5325], ["Ga", 0.8331, 0.4984, 0.5318], ["Ga", 1.0, 0.8327, 0.5306], ["Ga", 0.0004, 0.3332, 0.5321], ["N", 0.0, 0.5, 0.518], ["N", 0.1667, 0.8333, 0.518], ["N", 0.0, 0.0, 0.518], ["N", 0.1667, 0.3333, 0.518], ["N", 0.3333, 0.6667, 0.518], ["N", 0.3333, 0.1667, 0.518], ["N", 0.5, 0.5, 0.518], ["N", 0.6667, 0.8333, 0.518], ["N", 0.5, 0.0, 0.518], ["N", 0.6667, 0.3333, 0.518], ["N", 0.8333, 0.6667, 0.518], ["N", 0.8333, 0.1667, 0.518], ["Ga", 0.0, 0.5, 0.4771], ["Ga", 0.1667, 0.8333, 0.4771], ["Ga", 0.0, 0.0, 0.4771], ["Ga", 0.1667, 0.3333, 0.4771], ["Ga", 0.3333, 0.6667, 0.4771], ["Ga", 0.3333, 0.1667, 0.4771], ["Ga", 0.5, 0.5, 0.4771], ["Ga", 0.6667, 0.8333, 0.4771], ["Ga", 0.5, 0.0, 0.4771], ["Ga", 0.6667, 0.3333, 0.4771], ["Ga", 0.8333, 0.6667, 0.4771], ["Ga", 0.8333, 0.1667, 0.4771], ["N", 0.1667, 0.6667, 0.4638], ["N", 0.3333, 1.0, 0.4638], ["N", 0.1667, 0.1667, 0.4638], ["N", 0.3333, 0.5, 0.4638], ["N", 0.5, 0.8333, 0.4638], ["N", 0.5, 0.3333, 0.4638], ["N", 0.6667, 0.6667, 0.4638], ["N", 0.8333, 1.0, 0.4638], ["N", 0.6667, 0.1667, 0.4638], ["N", 0.8333, 0.5, 0.4638], ["N", 0.0, 0.8333, 0.4638], ["N", 1.0, 0.3333, 0.4638], ["Ga", 0.1667, 0.6667, 0.4229], ["Ga", 0.3333, 1.0, 0.4229], ["Ga", 0.1667, 0.1667, 0.4229], ["Ga", 0.3333, 0.5, 0.4229], ["Ga", 0.5, 0.8333, 0.4229], ["Ga", 0.5, 0.3333, 0.4229], ["Ga", 0.6667, 0.6667, 0.4229], ["Ga", 0.8333, 1.0, 0.4229], ["Ga", 0.6667, 0.1667, 0.4229], ["Ga", 0.8333, 0.5, 0.4229], ["Ga", 0.0, 0.8333, 0.4229], ["Ga", 1.0, 0.3333, 0.4229], ["N", 0.0, 0.5, 0.4096], ["N", 0.1667, 0.8333, 0.4096], ["N", 0.0, 0.0, 0.4096], ["N", 0.1667, 0.3333, 0.4096], ["N", 0.3333, 0.6667, 0.4096], ["N", 0.3333, 0.1667, 0.4096], ["N", 0.5, 0.5, 0.4096], ["N", 0.6667, 0.8333, 0.4096], ["N", 0.5, 0.0, 0.4096], ["N", 0.6667, 0.3333, 0.4096], ["N", 0.8333, 0.6667, 0.4096], ["N", 0.8333, 0.1667, 0.4096], ["Ga", 0.0, 0.5, 0.3687], ["Ga", 0.1667, 0.8333, 0.3687], ["Ga", 0.0, 0.0, 0.3687], ["Ga", 0.1667, 0.3333, 0.3687], ["Ga", 0.3333, 0.6667, 0.3687], ["Ga", 0.3333, 0.1667, 0.3687], ["Ga", 0.5, 0.5, 0.3687], ["Ga", 0.6667, 0.8333, 0.3687], ["Ga", 0.5, 0.0, 0.3687], ["Ga", 0.6667, 0.3333, 0.3687], ["Ga", 0.8333, 0.6667, 0.3687], ["Ga", 0.8333, 0.1667, 0.3687], ["N", 0.1667, 0.6667, 0.3554], ["N", 0.3333, 1.0, 0.3554], ["N", 0.1667, 0.1667, 0.3554], ["N", 0.3333, 0.5, 0.3554], ["N", 0.5, 0.8333, 0.3554], ["N", 0.5, 0.3333, 0.3554], ["N", 0.6667, 0.6667, 0.3554], ["N", 0.8333, 1.0, 0.3554], ["N", 0.6667, 0.1667, 0.3554], ["N", 0.8333, 0.5, 0.3554], ["N", 0.0, 0.8333, 0.3554], ["N", 1.0, 0.3333, 0.3554], ["H", 0.3333, 1.0, 0.3341], ["H", 0.1667, 0.1667, 0.3341], ["H", 0.3333, 0.5, 0.3341], ["H", 0.5, 0.8333, 0.3341], ["H", 0.6667, 0.6667, 0.3341], ["H", 0.6667, 0.1667, 0.3341], ["H", 0.8333, 0.5, 0.3341], ["H", 0.0, 0.8333, 0.3341], ["H", 1.0, 0.3333, 0.3341], ["Ga", 0.9948, 0.5033, 0.9992], ["Ga", 0.1661, 0.8344, 0.0021], ["Ga", 0.0, 0.0054, 0.0015], ["Ga", 0.1687, 0.3354, 0.9981], ["Ga", 0.3332, 0.6705, 0.9992], ["Ga", 0.3344, 0.1675, 1.0], ["Ga", 0.4929, 0.5024, 0.9979], ["Ga", 0.6673, 0.8377, 0.0005], ["Ga", 0.4996, 0.0017, 0.0013], ["Ga", 0.6639, 0.3355, 0.9976], ["Ga", 0.8337, 0.6734, 0.9992], ["Ga", 0.8368, 0.1739, 0.9993], ["N", 0.1643, 0.6657, 0.0135], ["N", 0.3338, 0.0004, 0.0148], ["N", 0.1686, 0.1701, 0.0137], ["N", 0.3298, 0.5025, 0.0129], ["N", 0.5019, 0.8368, 0.0142], ["N", 0.4997, 0.3383, 0.0123], ["N", 0.6637, 0.6677, 0.0125], ["N", 0.8333, 0.0062, 0.0136], ["N", 0.6687, 0.1715, 0.0126], ["N", 0.8268, 0.5025, 0.0131], ["N", 0.0009, 0.8387, 0.0144], ["N", 0.0022, 0.3386, 0.0123], ["Ga", 0.1665, 0.6659, 0.0541], ["Ga", 0.3334, 0.0002, 0.0548], ["Ga", 0.1674, 0.1675, 0.0541], ["Ga", 0.3328, 0.5001, 0.0536], ["Ga", 0.5002, 0.8336, 0.0544], ["Ga", 0.5006, 0.3346, 0.0533], ["Ga", 0.6661, 0.6661, 0.0535], ["Ga", 0.8331, 0.001, 0.0543], ["Ga", 0.6674, 0.1679, 0.0537], ["Ga", 0.8318, 0.5001, 0.0536], ["Ga", 1.0, 0.8338, 0.0546], ["Ga", 0.001, 0.3344, 0.0535], ["N", 0.0, 0.5, 0.0676], ["N", 0.1667, 0.8333, 0.0676], ["N", 0.0, 0.0, 0.0676], ["N", 0.1667, 0.3333, 0.0676], ["N", 0.3333, 0.6667, 0.0676], ["N", 0.3333, 0.1667, 0.0676], ["N", 0.5, 0.5, 0.0676], ["N", 0.6667, 0.8333, 0.0676], ["N", 0.5, 0.0, 0.0676], ["N", 0.6667, 0.3333, 0.0676], ["N", 0.8333, 0.6667, 0.0676], ["N", 0.8333, 0.1667, 0.0676], ["Ga", 0.0, 0.5, 0.1084], ["Ga", 0.1667, 0.8333, 0.1084], ["Ga", 0.0, 0.0, 0.1084], ["Ga", 0.1667, 0.3333, 0.1084], ["Ga", 0.3333, 0.6667, 0.1084], ["Ga", 0.3333, 0.1667, 0.1084], ["Ga", 0.5, 0.5, 0.1084], ["Ga", 0.6667, 0.8333, 0.1084], ["Ga", 0.5, 0.0, 0.1084], ["Ga", 0.6667, 0.3333, 0.1084], ["Ga", 0.8333, 0.6667, 0.1084], ["Ga", 0.8333, 0.1667, 0.1084], ["N", 0.1667, 0.6667, 0.1218], ["N", 0.3333, 1.0, 0.1218], ["N", 0.1667, 0.1667, 0.1218], ["N", 0.3333, 0.5, 0.1218], ["N", 0.5, 0.8333, 0.1218], ["N", 0.5, 0.3333, 0.1218], ["N", 0.6667, 0.6667, 0.1218], ["N", 0.8333, 1.0, 0.1218], ["N", 0.6667, 0.1667, 0.1218], ["N", 0.8333, 0.5, 0.1218], ["N", 0.0, 0.8333, 0.1218], ["N", 1.0, 0.3333, 0.1218], ["Ga", 0.1667, 0.6667, 0.1626], ["Ga", 0.3333, 1.0, 0.1626], ["Ga", 0.1667, 0.1667, 0.1626], ["Ga", 0.3333, 0.5, 0.1626], ["Ga", 0.5, 0.8333, 0.1626], ["Ga", 0.5, 0.3333, 0.1626], ["Ga", 0.6667, 0.6667, 0.1626], ["Ga", 0.8333, 1.0, 0.1626], ["Ga", 0.6667, 0.1667, 0.1626], ["Ga", 0.8333, 0.5, 0.1626], ["Ga", 0.0, 0.8333, 0.1626], ["Ga", 1.0, 0.3333, 0.1626], ["N", 0.0, 0.5, 0.176], ["N", 0.1667, 0.8333, 0.176], ["N", 0.0, 0.0, 0.176], ["N", 0.1667, 0.3333, 0.176], ["N", 0.3333, 0.6667, 0.176], ["N", 0.3333, 0.1667, 0.176], ["N", 0.5, 0.5, 0.176], ["N", 0.6667, 0.8333, 0.176], ["N", 0.5, 0.0, 0.176], ["N", 0.6667, 0.3333, 0.176], ["N", 0.8333, 0.6667, 0.176], ["N", 0.8333, 0.1667, 0.176], ["Ga", 0.0, 0.5, 0.2168], ["Ga", 0.1667, 0.8333, 0.2168], ["Ga", 0.0, 0.0, 0.2168], ["Ga", 0.1667, 0.3333, 0.2168], ["Ga", 0.3333, 0.6667, 0.2168], ["Ga", 0.3333, 0.1667, 0.2168], ["Ga", 0.5, 0.5, 0.2168], ["Ga", 0.6667, 0.8333, 0.2168], ["Ga", 0.5, 0.0, 0.2168], ["Ga", 0.6667, 0.3333, 0.2168], ["Ga", 0.8333, 0.6667, 0.2168], ["Ga", 0.8333, 0.1667, 0.2168], ["N", 0.1667, 0.6667, 0.2302], ["N", 0.3333, 1.0, 0.2302], ["N", 0.1667, 0.1667, 0.2302], ["N", 0.3333, 0.5, 0.2302], ["N", 0.5, 0.8333, 0.2302], ["N", 0.5, 0.3333, 0.2302], ["N", 0.6667, 0.6667, 0.2302], ["N", 0.8333, 1.0, 0.2302], ["N", 0.6667, 0.1667, 0.2302], ["N", 0.8333, 0.5, 0.2302], ["N", 0.0, 0.8333, 0.2302], ["N", 1.0, 0.3333, 0.2302], ["H", 0.3333, 1.0, 0.2514], ["H", 0.1667, 0.1667, 0.2514], ["H", 0.3333, 0.5, 0.2514], ["H", 0.5, 0.8333, 0.2514], ["H", 0.6667, 0.6667, 0.2514], ["H", 0.6667, 0.1667, 0.2514], ["H", 0.8333, 0.5, 0.2514], ["H", 0.0, 0.8333, 0.2514], ["H", 1.0, 0.3333, 0.2514], ["Si", 0.4443, 0.5048, 0.8301], ["Si", 0.3047, 0.4041, 0.9361], ["Si", 0.0227, 0.4874, 0.6671], ["Si", 0.1697, 0.0191, 0.784], ["N", 0.107, 0.3935, 0.7273], ["N", 0.483, 0.9759, 0.7324], ["N", 0.1435, 0.9902, 0.9113], ["N", 0.6262, 0.9922, 0.9087], ["Si", 0.056, 0.2604, 0.6436], ["N", 0.8103, 0.9324, 0.6751], ["N", 0.5523, 0.776, 0.7731], ["Si", 0.994, 0.6756, 0.9478], ["Si", 0.2859, 0.5004, 0.7358], ["N", 0.0224, 0.1673, 0.9092], ["N", 0.8713, 0.7212, 0.9601], ["N", 0.3146, 0.3374, 0.8193], ["N", 0.0189, 0.4643, 0.8183], ["N", 0.0748, 0.7012, 0.7787], ["N", 0.3961, 0.3515, 0.9139], ["Si", 0.8252, 0.4811, 0.6406], ["Al", 0.0564, 0.3511, 0.8969], ["Si", 0.9424, 0.3419, 0.7383], ["Si", 0.9682, 0.277, 0.8349], ["Si", 0.1418, 0.9786, 0.8509], ["N", 0.0922, 0.1519, 0.6643], ["N", 0.9537, 0.5088, 0.9605], ["N", 0.7189, 0.6331, 0.7623], ["Si", 0.5152, 0.8322, 0.7423], ["Si", 0.5169, 0.5042, 0.697], ["Al", 0.1318, 0.2882, 0.6986], ["N", 0.0457, 0.1045, 0.7151], ["Si", 0.9731, 0.8065, 0.6386], ["Al", 0.3207, 0.1717, 0.8974], ["N", 0.3303, 0.722, 0.6253], ["Si", 0.6218, 0.4866, 0.7843], ["N", 0.0621, 0.3633, 0.6711], ["Si", 0.8404, 0.8509, 0.947], ["Si", 0.9818, 0.0077, 0.6855], ["Si", 0.628, 0.1572, 0.6467], ["Si", 0.3323, 0.8357, 0.9495], ["Si", 0.1729, 0.6977, 0.6374], ["Si", 0.697, 0.7517, 0.7869], ["N", 0.1467, 0.9466, 0.8157], ["Si", 0.8714, 0.959, 0.8371], ["N", 0.8991, 0.378, 0.9085], ["N", 0.8169, 0.8582, 0.808], ["N", 0.8061, 0.6375, 0.632], ["N", 0.1245, 0.8138, 0.6254], ["Si", 0.3179, 0.8328, 0.8542], ["Si", 0.6558, 0.8311, 0.6934], ["N", 0.5537, 0.0026, 0.6285], ["Si", 0.4784, 0.9935, 0.8985], ["Si", 0.2076, 0.8385, 0.8001], ["N", 0.3199, 0.8457, 0.9138], ["Si", 0.3312, 0.9805, 0.7399], ["N", 0.47, 0.5077, 0.9573], ["N", 0.6357, 0.7894, 0.6274], ["N", 0.1666, 0.8247, 0.961], ["N", 0.1887, 0.174, 0.771], ["Al", 0.4405, 0.3047, 0.7334], ["N", 0.2105, 0.3574, 0.6249], ["N", 0.2, 0.8237, 0.7229], ["Al", 0.6686, 0.0581, 0.855], ["Si", 0.0096, 0.1713, 0.945], ["N", 0.9201, 0.6813, 0.7218], ["N", 0.5537, 0.5177, 0.8562], ["N", 0.6471, 0.6737, 0.7049], ["N", 0.9142, 0.4209, 0.7634], ["N", 0.0586, 0.925, 0.7558], ["N", 0.1629, 0.3062, 0.9584], ["N", 0.3673, 0.5999, 0.823], ["N", 0.2368, 0.1546, 0.8621], ["N", 0.4964, 0.8053, 0.6761], ["Al", 0.5444, 0.5264, 0.8947], ["N", 0.0141, 0.6889, 0.9126], ["Al", 0.8265, 0.4038, 0.8317], ["N", 0.3145, 0.1176, 0.7266], ["N", 0.8944, 0.1585, 0.6268], ["N", 0.6844, 0.8482, 0.9595], ["N", 0.364, 0.7091, 0.9603], ["N", 0.4928, 0.4925, 0.662], ["Al", 0.571, 0.4188, 0.9377], ["N", 0.3134, 0.4812, 0.7701], ["N", 0.1168, 0.3656, 0.8572], ["N", 0.2751, 0.6748, 0.8703], ["Al", 0.5122, 0.6905, 0.9461], ["N", 0.3522, 0.4099, 0.714], ["N", 0.1958, 0.8753, 0.867], ["N", 0.788, 0.2388, 0.7216], ["N", 0.4942, 0.9997, 0.96], ["N", 0.368, 0.6792, 0.7288], ["N", 0.7072, 0.4569, 0.8113], ["Si", 0.1461, 0.084, 0.7385], ["N", 0.559, 0.5834, 0.8016], ["Al", 0.3204, 0.7558, 0.7002], ["N", 0.8349, 0.8813, 0.9126], ["N", 0.2988, 0.9694, 0.7755], ["Si", 0.1748, 0.2454, 0.8433], ["Al", 0.1621, 0.0616, 0.6436], ["Si", 0.6965, 0.5186, 0.8437], ["Al", 0.1638, 0.0016, 0.9496], ["Si", 0.3185, 0.3312, 0.7835], ["N", 0.3375, 0.1398, 0.9612], ["Si", 0.6453, 0.0748, 0.7138], ["N", 0.2356, 0.482, 0.9135], ["N", 0.4594, 0.1295, 0.9108], ["Si", 0.9915, 0.9986, 0.897], ["N", 0.8602, 0.4655, 0.6747], ["N", 0.6424, 0.3044, 0.9559], ["N", 0.8502, 0.1867, 0.9566], ["Si", 0.4824, 0.1455, 0.9466], ["Si", 0.0494, 0.7698, 0.7473], ["N", 0.9934, 0.0119, 0.9601], ["N", 0.4751, 0.3508, 0.7701], ["N", 0.6191, 0.4314, 0.7135], ["Si", 0.3726, 0.3693, 0.6342], ["N", 0.6952, 0.3177, 0.6284], ["Si", 0.8536, 0.3515, 0.9423], ["Si", 0.7432, 0.6191, 0.7274], ["Si", 0.0112, 0.5314, 0.7868], ["N", 0.9781, 0.9396, 0.8623], ["N", 0.6671, 0.9291, 0.7215], ["N", 0.4782, 0.9757, 0.8626], ["N", 0.3325, 0.193, 0.6287], ["N", 0.0039, 0.1447, 0.8281], ["Al", 0.6796, 0.869, 0.893], ["Al", 0.8242, 0.9712, 0.6377], ["Si", 0.4962, 0.8272, 0.641], ["N", 0.7986, 0.2305, 0.8403], ["N", 0.1531, 0.6694, 0.6742], ["Al", 0.8515, 0.5256, 0.8977], ["N", 0.6903, 0.5205, 0.9109], ["Al", 0.0631, 0.7615, 0.6951], ["N", 0.0398, 0.8865, 0.6718], ["Al", 0.2027, 0.5714, 0.8381], ["Si", 0.6122, 0.6115, 0.6365], ["Si", 0.428, 0.6246, 0.7899], ["N", 0.9727, 0.9456, 0.6232], ["Al", 0.6726, 0.0125, 0.9452], ["N", 0.2635, 0.7645, 0.8218], ["Al", 0.7223, 0.3394, 0.6991], ["Si", 0.3357, 0.6388, 0.8986], ["N", 0.8262, 0.5169, 0.8597], ["N", 0.5118, 0.6858, 0.9051], ["Si", 0.1572, 0.8368, 0.9012], ["N", 0.7372, 0.9425, 0.8577], ["N", 0.5086, 0.488, 0.614], ["N", 0.0076, 0.5294, 0.6297], ["N", 0.6213, 0.156, 0.6816]]}, "definitions": "The barrier for holes is the channel's valence edge less the insulator's, and that for electrons is the insulator's conduction edge less the channel's. By our own rule, the glass's valence edge passes over one filled level for every 20 anions, which in oxides usually puts it 0.2 to 0.7 eV under the highest, and with nitrogen can put it further. Its conduction edge passes over up to as many empty levels that are spread over fewer than ten atoms.", "run_times": ["r²SCAN and HSE06 on the channel's crystal (4 atoms): 11 s on 16 vCPUs (Intel Xeon).", "melt, quench and vibrations of the glass with PET-MAD, 6 runs (134 atoms): 1,958 to 2,978 s each on 4 vCPUs (AMD EPYC, Intel Xeon).", "r²SCAN relaxation of the glass in the DFT code, 6 runs (134 atoms): 81 to 222 s each on 16 vCPUs (AMD EPYC, Intel Xeon).", "levels of the glass in the DFT code, once with HSE06 and twice with dielectric-dependent PBE0, 6 runs (134 atoms): 205 to 304 s each on 16 vCPUs (AMD EPYC).", "melt and quench of the insulator on the channel with PET-MAD, 10 runs (317 atoms): 1,089 to 10,343 s each on 16 vCPUs (AMD EPYC, Intel Xeon).", "r²SCAN relaxation of the stack in the DFT code, 10 runs (407 atoms): 292 to 1,102 s each on 16 vCPUs (AMD EPYC, Intel Xeon)."]}